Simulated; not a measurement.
{"formula": "La3AgSnS7", "space_group": "P6_3", "property": "spontaneous polarisation and its reversal", "method": {"name": "r²SCAN, with a search for a non-polar structure from which the Berry phase could be followed, at 0 K", "program": "The DFT code, with our own scripts for that search", "known_error": "The error of these figures isn't known, since our tests against measurement counted no such run."}, "notes": ["Of six far references that were found, DFT was given only the two that a learned potential, PET-OMat, chose after relaxing each itself. No value here is the potential's.", "References were sought only in the crystal's primitive cell. An antipolar order that needs a larger cell wasn't tried, and could lie far lower, even below the crystal.", "The search can miss a real ferroelectric, as in our tests it did NaNO₂, which reverses by turning its groups.", "The values leave out spin–orbit coupling.", "The remaining notes are on the crystal's structure and ground state.", "r²SCAN puts Cu's and Ag's filled d levels too high, so such a compound's gap is typically 0.6 to 1.1 eV too narrow, and can close."], "caution": "Some of these results are doubtful; see the notes after them.", "structure": {"cell": {"a": 10.486, "c": 6.049}, "sites": [["Ag", "2a", 0, 0, 0], ["La", "6c", 0.1311, 0.359, 0.0654], ["Sn", "2b", "1/3", "2/3", 0.6435], ["S", "2b", "1/3", "2/3", 0.2541], ["S", "6c", 0.0953, 0.5788, 0.8108], ["S", "6c", 0.1003, 0.2664, 0.5392]], "relaxed_in": "r²SCAN", "starting_structure": "a calculated one from the Materials Project"}, "values": {"spontaneous_polarisation_μC_per_cm2": null, "switching_barrier_upper_bound_meV_per_atom": null, "polar_well_depth_upper_bound_meV_per_atom": null, "ideal_switching_field_upper_bound_MV_per_cm": null}, "ground_state": {"method": "r²SCAN", "program": "dft", "energy_above_hull_meV_per_atom": 0, "magnetic_order": "none"}, "notes_on_the_results": {"notes": ["This run failed a check, so its figures are only in these notes, as calculated, and aren't given as values. The non-polar structure that was found is so distant that, without a firm path to it, it says little of the polar well.", "No polarisation or barrier is given. The reference is a non-polar structure halfway to the reversed crystal, but it has no gap, or one under 0.15 eV, in r²SCAN (whose gaps are usually too narrow). Each atom is taken straight to a nearby place of its kind in the reversed copy, so routes on which a group turns far, and most on which layers slide, aren't tried.", "Relaxed with its symmetry held, the reference has space group P-1, and came out 175 meV per atom above the crystal.", "With its own axes and origin, it has a = 5.632 Å, b = 10.432 Å, c = 10.586 Å, alpha = 64.28°, beta = 89.62° and gamma = 87.47°, with Ag at 2i (0.2514, 0.4922, 0.0003), La at 2i (0.2348, 0.3506, 0.3572), La at 2i (0.2386, 0.8505, 0.836), La at 2i (0.2616, 0.2885, 0.8231), Sn at 2i (0.1848, 0.9052, 0.3197), S at 1a (0, 0, 0), S at 1b (0, 0, 0.5), S at 1d (0.5, 0, 0), S at 1h (0.5, 0.5, 0.5), S at 2i (0.1104, 0.6439, 0.4271), S at 2i (0.2454, 0.6423, 0.1268), S at 2i (0.2558, 0.6124, 0.7451), S at 2i (0.2579, 0.2336, 0.1425) and S at 2i (0.3858, 0.1371, 0.6442).", "Another reference, in space group P6_3/mmc, lies 228 meV per atom above the crystal. It gives no polarisation, since it has no gap, or one under 0.15 eV, in r²SCAN (whose gaps are usually too narrow).", "The search found only far references, which take a large shear, or a shift of over 1.2 Å for some atom or 0.56 Å as a root mean square. A real crystal may well not switch by so long a route."]}, "run_times": {"this_property": ["The learned potential PET-OMat, screening of polarisation-switching paths (24 atoms, 6 paths): 37 s on 4 vCPUs (AMD EPYC).", "r²SCAN relaxation, 5 runs (24 atoms): from 15 s (112 k-points, 4 steps) to 2.3 min (180 k-points, 7 steps) on 16 vCPUs (AMD EPYC), summing to 5.6 min.", "r²SCAN single point, 2 runs (24 atoms): 15 s (225 k-points) and 48 s (180 k-points) on 16 vCPUs (AMD EPYC).", "Together these used 1.8 vCPU-hours."]}}